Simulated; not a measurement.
{"formula": "YZrAu", "space_group": "P2_1/m", "property": "Mössbauer parameters", "of": {"nucleus": "197Au"}, "method": {"name": "r²SCAN", "program": "dft", "known_error": "Those of linear gold(I) were 11 to 38% too small, and those of square-planar gold(III) up to 1.9 mm/s off, most of all where the measured one is near zero. These runs use the DFT code's usual PAW data, as the ground state did."}, "notes": ["The hyperfine field rests on the calculated magnetic order, leaves out its orbital and dipolar parts, which can be as large, and isn't given as a value. It has hardly been tested at this nucleus, and may be several times off.", "Spin–orbit coupling is left out, which can move the gradients at and beside Au. In our tests it moved some heavy elements' by next to nothing, and Bi's in Bi₂Se₃ by over half.", "The gradients are those of the magnetic state, whose order, uneven filling of the orbitals or slight distortion can give a site a gradient or an asymmetry that the structure's symmetry forbids.", "The line was fitted to shifts from −1.47 to +2.45 mm/s, so one outside that range may be further off."], "caution": "The crystal's structure or ground state is in some doubt; see the notes after the results.", "structure": {"cell": {"a": 3.722, "b": 4.71, "c": 8.222, "beta": 93.75}, "sites": [["Y", "2e", 0.2191, 0.25, 0.1497], ["Zr", "2e", 0.7554, 0.25, 0.5281], ["Au", "2e", 0.278, 0.25, 0.7832]], "relaxed_in": "r²SCAN", "starting_structure": "a calculated one from the Alexandria database"}, "values": {"sites": {"Au": {"isomer_shift_mm_per_s": null, "quadrupole_splitting_mm_per_s": 2.51, "Vzz_1e21_V_per_m2": 23.5, "asymmetry": 0.2, "Vzz_axis": "at 28° to its shortest bond (to Zr)", "contact_hyperfine_field_T": null}}}, "ground_state": {"method": "r²SCAN", "program": "dft", "energy_above_hull_meV_per_atom": 81, "magnetic_order": "ferromagnetic", "kind_of_order_is_decided_in_this_method": false}, "notes_on_the_results": {"notes": ["The parameters are for atoms at rest. Velocities are for the γ ray of 77.3 keV. The splitting has the sign of eQVzz, for the ground level's tabulated quadrupole moment Q of +547 mb (Stone, IAEA, INDC(NDS)-0833, 2021).", "At Au the isomer shift comes out as +6.88 mm/s.", "At Au the calculation gives a contact hyperfine field of −3.8 T, counted as positive along the crystal's net spin moment.", "By Löwdin's projections in the DFT code, Au's d orbitals hold 9.51 electrons, and dxy + dx²−y² − (dxz + dyz)/2 − dz² is −0.01, with z along the axis of Vzz. These counts move charge from anions to cations, so they compare only between sites with like neighbours, and to about 0.03 electron. A positive imbalance makes Vzz more positive, but uneven p orbitals, which aren't counted, often outweigh it.", "The isomer shift is against a source in Pt, from the density at the nucleus by a straight line that is fitted to the measured shifts of 12 sites. It misses those by nearly a fifth of their range, so the shift isn't given as a value.", "The remaining notes are on the crystal's structure and ground state.", "The magnetic order is undecided, since the lowest states are too close to rank with confidence. DFT often gives a metal weak moments that the real one lacks, so this one's may not be real."]}, "run_times": {"this_property": ["r²SCAN single point with electric field gradients (6 atoms, 2,688 k-points, spin-polarised): 91 s on 16 vCPUs (Intel Xeon).", "r²SCAN single point with electric field gradients on a coarser k-mesh as a check (6 atoms, 1,320 k-points, spin-polarised): 56 s on 16 vCPUs (Intel Xeon).", "r²SCAN single point (6 atoms, 640 k-points, spin-polarised): 59 s on 16 vCPUs (Intel Xeon).", "Together these used 55 vCPU-minutes."]}}